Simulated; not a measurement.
{"formula": "NaZnSb", "space_group": "P4/nmm", "property": "phonon-limited electrical resistivity", "method": {"name": "An attempt at harmonic phonons and their coupling to the electrons by linear response in r²SCAN, without spin–orbit coupling, and then at the Boltzmann equation, whose result our own script scales to the converged plasma energy", "program": "dft"}, "notes": ["The DFT code relaxed the crystal again in r²SCAN, where its volume is the same. Linear response gave its harmonic phonons and their coupling to the electrons, on a mesh that stands for a supercell 12 Å wide. The electrons' smearing of 0.4 eV, with which the phonons were calculated, can hide a weak charge-density wave. For the sums over the Fermi surface, the phonons and their coupling were interpolated onto a much denser mesh.", "The remaining notes are on the crystal's structure and ground state.", "A real form can lie above another if it is made at high pressure or temperature. DFT can also misrank two forms, as r²SCAN puts rutile above anatase, and hcp Co above bcc."], "caution": "Some of these results are doubtful; see the notes after them.", "structure": {"origin_choice": 2, "cell": {"a": 4.42, "c": 7.443}, "sites": [["Na", "2c", 0.25, 0.25, 0.3434], ["Zn", "2a", 0.75, 0.25, 0], ["Sb", "2c", 0.25, 0.25, 0.7778]], "relaxed_in": "r²SCAN", "starting_structure": "a measured one from the Crystallography Open Database"}, "values": {"resistivity_300K_microohm_cm": null}, "ground_state": {"method": "r²SCAN", "program": "dft", "energy_above_hull_meV_per_atom": 9, "magnetic_order": "none"}, "notes_on_the_results": {"notes": ["No value is given. It is a semimetal or a poor metal, with a plasma energy of 1.3 eV in r²SCAN, whose few carriers depend too much on the functional and the mesh.", "The run's numbers follow all the same. They may be far off.", "By the Boltzmann equation, phonons give a perfect crystal 398 μΩ cm at 300 K, as the inverse of its mean conductivity. It is 272 in the plane of a and b, and 5492 along c.", "Carriers, in r²SCAN: a plasma energy of 1.26 eV, 0.10 states per eV per atom at the Fermi level, and a root mean square speed of 0.39 × 10⁶ m/s. The plasma energy is a root mean square over directions. It is 1.52 in the plane of a and b, and 0.392 along c.", "Scattering: λ = 1.00, and λ_tr = 1.80 with each collision counted by how much it turns the current. Half of λ_tr comes from phonons under 3.0 meV. Phonons this soft may be real, or too soft. In our test, r²SCAN gave Cd such phonons, and two to three times its measured resistivity. The lifetime, by Drude's formula, is 7.75 fs.", "In μΩ cm, the resistivity is 1207 λ_tr over the square of the plasma energy in eV, times 1.00 for how fully 300 K excites the phonons, and times 0.29 for the rest: the current favours the states that scatter least, and the bands change within kT of the Fermi level. With only the temperature and the phonons' excitation changed, as in Ziman's formula, it rises by 0.336% per K at 300 K, and falls to 98.2 μΩ cm at 77 K, where that formula errs high. Half of the resistivity at 77 K comes from phonons under 3.0 meV.", "The mean free path, weighted by the current, is 17.7 nm. A square wire 8 nm wide along a, the best of three directions at right angles, would have 534 μΩ cm, if its walls scatter every electron diffusely. Wires in other directions may differ: in our two tests on cubic metals, they gave up to 7% more in NiAl, and about twice as much in ReO₃.", "By Drude's formula, the resistivity is scaled from the plasma energy on the Fermi surface's mesh to the converged one. The mean free path isn't scaled, and its change with the mesh isn't given. With an eighth of the points on the mesh for the Fermi surface, the resistivity comes out 7% lower, and changes by up to 9% along single directions, and the wire's differs by 11%. That is usually mostly the coarser mesh's own error, and no error bar. The full mesh's density of states is within 3% of the converged one. The phonons' own mesh wasn't refined. At q = (0, 0, 0.5), q = (0.5, 0, 0.5) and q = (0.5, 0.5, 0.5) in the reciprocal axes of the cell that is given, where a distortion would double the primitive cell, the phonons are merely interpolated, so an instability there could be missed. Plainly interpolated, some phonons would be imaginary, and only their correction on a finer mesh of k-points makes them real, so λ is rougher than usual.", "The remaining notes are on the crystal's structure and ground state.", "The crystal lies 9 meV per atom above another structure of this formula, one built by analogy with a form of NaCdSb, in space group Pnma."], "on_the_method": {"known_error": "In our tests it gave 0.35 to 1.6 times the measured resistivities of 37 compounds, and typically 0.85 times. Those runs had passed the checks that this one failed."}}, "run_times": {"this_property": ["r²SCAN single point, 2 runs (6 atoms): 5 s (75 k-points) and 14 s (640 k-points) on 4 vCPUs (Intel Xeon).", "r²SCAN relaxation (6 atoms, 294 k-points, 2 steps): 14 s on 4 vCPUs (Intel Xeon).", "r²SCAN DFPT electron–phonon coupling with its ground state, Boltzmann resistivity and Eliashberg equations (6 atoms, 216 k-points, 8-point q-mesh, 8,000-point fine k- and q-mesh): 2.2 h on 32 vCPUs (Intel Xeon).", "Together these used 70 vCPU-hours."]}}